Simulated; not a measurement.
{"step": "Ir(EtCp)(cod)* → Ir(cyclo[C(CHCH3)CHCHCHCH])(cod)* + H*", "abbreviations": {"EtCp": "ethylcyclopentadienyl, C7H9", "cod": "1,5-cyclooctadiene, C8H12"}, "face": "Ir(111)", "about": "Part of a network of reactions for the thermal atomic layer deposition of Ir on itself. The slab was cut from the crystal at rev-vdW-DF2's lattice (a = 3.859 Å), and is 11.1 Å thick, with its lowest 67% of atoms held. In rev-vdW-DF2's tests of this slab with Cl, CO and an adatom, a finer k-mesh than the energies' moved an energy of adsorption by up to 0.02 eV (1.0%), a wider cell (where the site was the same) by 0.05 eV (2.3%), and more held layers by 0.06 eV (2.9%), where the percentages are of those energies' mean size.", "method": "Plane-wave PAW DFT in our DFT code. rev-vdW-DF2 made the structures and vibrations, from starts that learned potentials proposed, and r²SCAN+rVV10, optB88-vdW and RPBE are single points on those structures. optB88-vdW is close kin to rev-vdW-DF2, so their agreement shows little, and RPBE has no dispersion, so it binds large fragments too weakly. A star marks what is adsorbed. Each fragment is alone in its cell on a clean face, where a film that grows is crowded and rough. Energies are electronic, with no zero-point energy unless they say so. The slab is Ir150, with its lowest 100 atoms held, in a cell of 1.61 nm² by 32.5 Å, with a dipole correction. Its k-mesh is 2×2 shifted for structures and 3×3 shifted for energies, which are extrapolated from a Gaussian smearing of 0.2 eV. Each energy had a search for lower electronic states. rev-vdW-DF2's also tested for a magnet, and the other methods have spin only where it found one. Wavenumbers are with the slab held still, so by the reduced mass the stretch of a bond to one of its atoms is too low, by up to about half where that atom is much the lighter. Reactants and products are each at their lowest found, and apart, from runs that aren't among those timed here. For a metal complex that any cycle doses, a whole silane, H2, O2, O3 and N2O, that is only among the forms in which it lands from the gas. Free molecules and solids were relaxed in rev-vdW-DF2 too, in cells and meshes of their own, and each method has one cutoff for them and the slab. Atoms count as bonded within 1.22 times the sum of their covalent radii plus 0.1 Å, and hollows of different stacking aren't told apart.", "search": "The learned potential PET-MAD began 18 scans and 40 guesses with the bonds half made, and refined the lowest, which it also tried at 24 other places. Another learned potential climbed from 32 copies of the lowest tops. DFT tried 4 of the lowest paths, and a lower one may exist. Moves between sites and conformers are taken to be faster than the step. One calculator jumped between all these structures, which is the likely cause of any warning on its trajectory's energy.", "known_errors": ["Against 15 barriers of small molecules on Ru, Rh, Ir and NiAl, derived from measurements (three are those of functionals that match molecular beams, one of them RPBE), the mean absolute error was 0.41 eV (46% of the mean size) in rev-vdW-DF2, 0.50 (55%) in r²SCAN+rVV10, 0.35 (39%) in optB88-vdW and 0.16 (18%) in RPBE. On average rev-vdW-DF2 put the 7 from the gas 0.56 eV (77%) too low, the 5 splittings on the surface 0.29 eV (31%) too low and the 3 recombinations 0.28 eV (22%) too high. In rev-vdW-DF2, 29 differences between them of over 0.2 eV (0.87 on average) were 58% off, and 86% had the right sign. So rev-vdW-DF2 missed our pass mark (0.2 eV and 25%, with differences under 50% off and 85% right in sign). RPBE met it. Trends between faces are barely tested. No measured case had a halogen, a precursor or a large ligand, or was on Mo or a silicide.", "In all 26 whole reactions that were checked against tabulated enthalpies (of metal halides, carbonyls and RuO₄), all four methods put the way from the gaseous precursor to the film too far uphill, by a mean 1.6 to 1.9 eV a molecule (47% to 57% of the mean size). Their spread doesn't show this error, and how it's shared among the steps is unknown.", "A random 162 steps were searched again on PET-MAD alone, about three times as hard and from another seed. In rev-vdW-DF2 its top was over 0.1 eV lower (about 14% of a typical barrier) in 24, and that much higher in 11. Only 10 of the lower ones were converged saddles that lead to the products, and those were at most 0.5 eV lower.", "As a test of the program alone, VASP made r²SCAN+rVV10 single points on the same structures for 1099 steps of smaller fragments without spin. Its barriers differed from our DFT code's by a mean 0.004 eV (0.6% of their mean size), and by at most 0.03."], "outcome": "The top is a saddle that was converged on DFT's forces, with a negative curvature along its mode. DFT relaxations from its two sides gave the structures before and after it. Those could stop at 0.05 eV/Å, so either may be a shelf and no true minimum.", "top_above_the_reactants_eV": {"rev-vdW-DF2": 0.54, "r²SCAN+rVV10": 0.43, "optB88-vdW": 0.67, "RPBE": 1.11, "range": "0.68 eV, 99% of their mean size (0.24 eV without RPBE)"}, "top_above_the_free_molecule_eV": {"rev-vdW-DF2": -0.8, "r²SCAN+rVV10": -1.22, "optB88-vdW": -0.79, "RPBE": 1.36, "range": "2.58 eV, 247% of their mean size (0.43 eV without RPBE)", "signs": "differ, but only by RPBE's"}, "reaction_energy_eV": {"rev-vdW-DF2": -2.92, "r²SCAN+rVV10": -3.35, "optB88-vdW": -2.7, "RPBE": -1.21, "range": "2.14 eV, 84% of their mean size (0.65 eV without RPBE)", "signs": "agree"}, "rates": {"about": "By transition-state theory, at kT/h over the highest in free energy of the top and the two sides, with no tunnelling, diffusion or count of equivalent paths. Where two fragments meet, a constant is per site, and is to be multiplied by both coverages. The adsorbate's atoms vibrate harmonically on a rigid slab, with imaginary modes and those under 50 cm⁻¹ raised to that, which understates the entropy of what is loosely bound.", "°C": [200, 300, 400], "forward": {"rev-vdW-DF2_zero_point_change_to_the_top_eV": -0.23, "rev-vdW-DF2_prefactor_over_the_top_at_300_°C_per_s": "1.7e+12", "log10_rate_constant_per_s": {"rev-vdW-DF2": [8.8, 9.5, 9.9], "r²SCAN+rVV10": [10.0, 10.4, 10.7], "optB88-vdW": [7.4, 8.3, 9.0], "RPBE": [2.7, 4.4, 5.7], "range": [7.3, 6.0, 5.0], "range_without_RPBE": [2.6, 2.1, 1.7]}}, "backward": {"rev-vdW-DF2_zero_point_change_to_the_top_eV": -0.09, "rev-vdW-DF2_prefactor_over_the_top_at_300_°C_per_s": "1.1e+14", "log10_rate_constant_per_s": {"rev-vdW-DF2": [-21.9, -15.6, -11.1], "r²SCAN+rVV10": [-25.4, -18.4, -13.6], "optB88-vdW": [-21.0, -14.8, -10.5], "RPBE": [-9.9, -5.6, -2.6], "range": [15.5, 12.8, 11.0], "range_without_RPBE": [4.4, 3.6, 3.1]}}, "from_the_gas": {"about": "Of an ideal gas that is trapped at every collision, and then either leaves or takes this step, on 15 sites a nm².", "collisions_per_site_and_s_at_10_Pa": [4100.0, 3700.0, 3400.0], "log10_chance_per_collision": {"rev-vdW-DF2": [0.0, 0.0, 0.0], "r²SCAN+rVV10": [0.0, 0.0, 0.0], "optB88-vdW": [0.0, 0.0, 0.0], "RPBE": [-18.6, -16.3, -14.6], "range": [18.6, 16.3, 14.6], "range_without_RPBE": [0.0, 0.0, 0.0]}}}, "in_rev-vdW-DF2": {"apart": {"Ir(EtCp)(cod)*": "C to 1 Ir", "Ir(cyclo[C(CHCH3)CHCHCHCH])(cod)*": "Ir to 3 Ir; C to 1 Ir (×5)", "H*": "H to 1 Ir"}, "along_the_path": {"before": {"eV_against_the_top_on_the_structures_mesh": -0.52, "parting_C6–H8_Å": 1.12, "bonded": "C to 1 Ir"}, "top": {"eV_against_the_top_on_the_structures_mesh": 0.0, "parting_C6–H8_Å": 1.53, "bonded": "C to 1 Ir (×2); H to 1 Ir"}, "after": {"eV_against_the_top_on_the_structures_mesh": -0.58, "parting_C6–H8_Å": 2.51, "bonded": "C to 1 Ir (×2); H to 3 Ir"}}, "at_the_top": {"bonds_to_the_slab_Å": {"C6–Ir(s)": [2.35], "H8–Ir(s)": [1.65], "C10–Ir(s)": [2.11]}, "own_bonds_Å": {"C2–C6": 1.52, "Ir1–C9": 2.27, "C6–C9": 1.48, "Ir1–C10": 2.27, "C9–C10": 1.49, "C10–H11": 1.21, "Ir1–C12": 2.2, "C10–C12": 1.48, "Ir1–C14": 2.32, "C12–C14": 1.42, "Ir1–C16": 2.36, "C9–C16": 1.43, "C14–C16": 1.43, "Ir1–C18": 2.15, "Ir1–C20": 2.13, "C18–C20": 1.43, "C20–C22": 1.51, "C22–C25": 1.54, "Ir1–C28": 2.13, "C25–C28": 1.52, "Ir1–C30": 2.13, "C28–C30": 1.44, "C30–C32": 1.51, "C18–C35": 1.53, "C32–C35": 1.54}, "bader_charge_e": 0.33, "bader_charges_e": {"Ir1": 0.54, "C2": 0.03, "C6": -0.08, "C9": -0.09, "C10": -0.19, "C12": -0.11, "C14": -0.06, "C16": -0.07, "C18": -0.09, "C20": -0.09, "C22": 0.04, "C25": 0.05, "C28": -0.09, "C30": -0.08, "C32": 0.06, "C35": 0.06}, "work_function_eV": {"clean": 5.75, "with_it": 4.12}, "d_band_centre_of_the_bonded_atoms_when_clean_eV": -2.13, "largest_move_of_a_slab_atom_Å": 0.14, "wavenumbers_cm-1": "829i 19 30 46 51 63 80 87 143 169 180 183 211 238 244 248 253 273 303 312 360 389 394 431 454 477 489 502 505 522 578 597 637 678 685 695 776 798 800 808 822 826 840 866 882 887 892 899 909 958 960 976 981 994 997 1002 1017 1032 1053 1059 1072 1076 1114 1143 1155 1167 1191 1200 1218 1222 1226 1278 1284 1285 1310 1313 1338 1340 1347 1357 1380 1396 1413 1420 1424 1429 1432 1434 1438 1462 1916 1988 2856 2903 2914 2915 2926 2939 2954 2956 2968 2980 2987 2991 2997 3001 3014 3024 3103 3136 3150", "structure_Å": "Ir1 0.00 0.00 4.12; C2 0.87 4.06 3.35; H3 1.23 3.73 4.34; H4 1.65 4.68 2.88; H5 -0.02 4.69 3.49; C6 0.59 2.85 2.47; H7 1.52 2.32 2.26; H8 -0.28 3.65 1.49; C9 -0.44 1.91 2.97; C10 -0.94 0.74 2.20; H11 -0.02 -0.03 2.06; C12 -1.94 0.11 3.08; H13 -2.50 -0.78 2.83; C14 -2.12 0.93 4.23; H15 -2.83 0.74 5.03; C16 -1.21 2.02 4.16; H17 -1.11 2.80 4.91; C18 1.63 0.29 5.48; H19 1.66 1.34 5.80; C20 2.13 0.01 4.17; H21 2.52 0.86 3.59; C22 2.72 -1.33 3.76; H23 3.74 -1.45 4.18; H24 2.86 -1.30 2.66; C25 1.81 -2.51 4.11; H26 1.92 -3.29 3.34; H27 2.11 -2.98 5.07; C28 0.34 -2.10 4.19; H29 -0.30 -2.58 3.45; C30 -0.29 -1.68 5.40; H31 -1.37 -1.89 5.48; C32 0.41 -1.53 6.74; H33 0.59 -2.53 7.18; H34 -0.28 -1.01 7.42; C35 1.71 -0.73 6.61; H36 2.57 -1.40 6.44; H37 1.92 -0.21 7.56; Ir(s) 0.47 3.07 0.13; Ir(s) -0.94 0.68 0.08"}}, "notes": ["Ir(EtCp)(cod)* is taken as it lands from the gas, with no full bond from its Ir to the slab. A form with one may be much lower, and may be the one in which it lands on another face.", "Whatever has over nine atoms other than H is in a wider cell than the rest. Each energy is taken against its own cell's clean slab.", "In RPBE the reactant lies above the free molecule at this structure, so that method's rates here mean little."], "doubts": ["Some of these results are doubtful; see the notes after them."], "notes_on_the_results": {"doubts": ["Ir(cyclo[C(CHCH3)CHCHCHCH])(cod)* has a ring that lies on the slab, and holds its Ir by only one carbon, so it's well on the way to splitting."]}, "run_times": ["a search for a fragment's poses with the learned potential PET-MAD (187 atoms): 888 s on 16 vCPUs (AMD EPYC).", "a search for a step's saddles with the learned potential PET-MAD (187 atoms): 1,340 s on 16 vCPUs (AMD EPYC).", "rev-vdW-DF2 search for a saddle and its ends in our DFT code, with the learned potential PET-MAD choosing the steps, 2 runs (187 atoms): 3,023 to 4,552 s each on 16 vCPUs (AMD EPYC).", "rev-vdW-DF2 relaxation of a slab in our DFT code (150 atoms): 177 s on 16 vCPUs (AMD EPYC).", "a run of our DFT code that needed more memory, 2 runs (150 to 187 atoms): 257 to 383 s each on 16 vCPUs (AMD EPYC).", "rev-vdW-DF2 single point on a slab in our DFT code, with a search for lower electronic states, 2 runs (150 to 187 atoms): 979 to 1,060 s each on 32 vCPUs (AMD EPYC).", "r²SCAN+rVV10 single point on a slab in our DFT code, with a search for lower electronic states, 2 runs (150 to 187 atoms): 796 to 1,161 s each on 16 vCPUs (AMD EPYC).", "optB88-vdW single point on a slab in our DFT code, with a search for lower electronic states, 2 runs (150 to 187 atoms): 234 to 352 s each on 16 vCPUs (AMD EPYC).", "RPBE single point on a slab in our DFT code, with a search for lower electronic states, 2 runs (150 to 187 atoms): 158 to 241 s each on 16 vCPUs (AMD EPYC).", "rev-vdW-DF2 single point on a slab in our DFT code, with a search for lower electronic states (150 atoms): 92 s on 16 vCPUs (AMD EPYC).", "searches for saddles and their ends with a learned potential, and not DFT (187 atoms): 25 s on one shared H100.", "rev-vdW-DF2 force constants of an adsorbate by finite differences in our DFT code, 7 runs (187 atoms): 2,243 to 2,843 s each on 16 vCPUs (AMD EPYC)."]}